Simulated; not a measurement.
{"formula": "InSb", "space_group": "F-43m", "property": "a dopant's or impurity's charge states, levels and formation energy", "of": {"defect": "interstitial Ti"}, "series": ["Guests between the atoms in InSb (F-43m)", "Ti between the atoms in different crystals"], "results": {"r²SCAN+rVV10": {"method": {"name": "r²SCAN+rVV10 supercell at one k-point, searched from several starting structures in PBEsol, corrected for its size, and set against HSE06's band edges, with the energies of the states that are stable or nearly so from a larger supercell of 128 atoms at four k-points", "program": "VASP 6.6.1 for the supercells and the alignment of the band edges, and our DFT code for the host's permittivities, gap in HSE06 and competing phases, with our own scripts for the search, the relaxations and the size correction", "known_error": "As it's run here, against 10 measured levels of interstitials (all in Si or Ge), this method was 0.08 eV off on average, or 7% of the gap (18% at worst), where guessing mid-gap is 27% off. Any that it didn't find in the gap (2) count as at its edge. That passed our mark. For impurities of all sorts it missed our pass mark in Ge, since it lacked over a fifth of the levels and it often mistook the change from one guest to another: 29 levels were 24% of the gap off on average, and mostly too high. The tests of the method as it's run here weren't blind: the calculation, and our rules for which values count, were refined after results on those cases had been seen, though nothing was fitted to them. Formation energies were checked only for 8 interstitial 3d metals in Si, and were 0.43 eV (16%) from measured ones on average, and mostly too low.", "formation_energies": "They are VASP's, all lowered by 0.08 eV, which is our DFT code's difference from it on single points at a charge of +2, each with its own elements. That is because VASP's PAW files here are lighter."}, "values": {"host_band_gap_in_HSE06_eV": 0.36, "stable_charges": [3, 2, 1, 0], "further_charges_may_be_stable": true, "transition_levels": [{"charges": "+3/+2", "above_valence_band_eV": 0.0, "below_conduction_band_eV": 0.36}, {"charges": "+2/+1", "above_valence_band_eV": 0.22, "below_conduction_band_eV": 0.14}, {"charges": "+1/0", "above_valence_band_eV": null, "below_conduction_band_eV": null}], "formation_energy_with_fermi_level_at_valence_band_top_eV": {"+4": 1.9, "+3": 1.39, "+2": 1.39, "+1": 1.61, "0": null}, "formation_energy_with_fermi_level_in_mid_gap_eV": 1.75, "growth_for_these_energies": {"favours_the_defect": "most", "chemical_potentials_from_elements_at_0_K_eV": {"Ti": -0.82}, "in_equilibrium_with": ["solid Ti₂In₅ from the Materials Project", "solid TiSb from the Materials Project"]}, "unpaired_electrons": {"+3": 1, "+2": 2, "+1": 3}}, "bader_charges": {"method": "Bader's partition of r²SCAN+rVV10's density in our DFT code, on VASP's structures and spins, in units of e. They are usually much smaller than formal charges.", "by_the_cell's_charge": {"+3": {"guest": 1.27, "nearest_neighbours": [{"element": "In", "count": 5, "mean_charge": 0.51, "in_the_perfect_crystal": 0.53}, {"element": "Sb", "count": 4, "mean_charge": -0.68, "in_the_perfect_crystal": -0.53}]}, "+2": {"guest": 1.16, "nearest_neighbours": [{"element": "In", "count": 6, "mean_charge": 0.5, "in_the_perfect_crystal": 0.53}, {"element": "Sb", "count": 4, "mean_charge": -0.68, "in_the_perfect_crystal": -0.53}]}, "+1": {"guest": 0.99, "nearest_neighbours": [{"element": "In", "count": 4, "mean_charge": 0.42, "in_the_perfect_crystal": 0.53}, {"element": "Sb", "count": 6, "mean_charge": -0.61, "in_the_perfect_crystal": -0.53}]}}}, "second_code": {"method": "Our DFT code repeated the stable states in r²SCAN+rVV10 as single points on VASP's structures and spins, with its own PAW files and its own energies of the elements. It then searched each for a lower electronic state, with the spin free and the atoms held. The structures, the band edges, any change in a larger supercell and any hydrogen-like estimate are taken from the first calculation, so those aren't checked.", "levels_above_valence_band": {"(+3/+2)": {"VASP_eV": 0.0, "dft_eV": 0.0, "difference_as_percent_of_the_gap": 0.0}, "(+2/+1)": {"VASP_eV": 0.22, "dft_eV": 0.24, "difference_as_percent_of_the_gap": 5.8}}, "formation_energy_from_the_elements_in_mid_gap": {"VASP_eV": 1.01, "dft_eV": 0.93, "difference_as_percent": -8.1}, "search_by_charge": {"+3": "It found no state more than 0.05 eV lower.", "+2": "It found no state more than 0.05 eV lower.", "+1": "It found no state more than 0.05 eV lower."}}}, "HSE06": {"method": {"name": "HSE06 supercell at one k-point, with the atoms relaxed from where r²SCAN+rVV10 left them after a search in PBEsol, and corrected for its size, with r²SCAN+rVV10's changes of energy in a larger supercell of 128 atoms at four k-points", "program": "Our DFT code, after the semilocal runs in VASP 6.6.1, with our own scripts for the search, the relaxations and the size correction", "known_error": "As it's run here, against 9 measured levels of interstitials (all in Si or Ge), this method was 0.13 eV off on average, or 12% of the gap (28% at worst), where guessing mid-gap is 26% off. Any that it didn't find in the gap (2) count as at its edge. That missed our pass mark, since it lacked over a fifth of the levels. It gave no value for 1 more. For impurities of all sorts it missed our pass mark in Ge, since it lacked over a fifth of the levels and it often mistook the change from one guest to another: 30 levels were 24% of the gap off on average, and mostly too high. The tests of the method as it's run here weren't blind: the calculation, and our rules for which values count, were refined after results on those cases had been seen, though nothing was fitted to them."}, "values": {"host_band_gap_eV": 0.36, "stable_charges": [2, 1, 0], "further_charges_may_be_stable": true, "transition_levels": [{"charges": "+2/+1", "above_valence_band_eV": 0.27, "below_conduction_band_eV": 0.09}, {"charges": "+1/0", "above_valence_band_eV": null, "below_conduction_band_eV": null}]}}, "DD-RSH-CAM": {"method": {"name": "DD-RSH-CAM supercell at one k-point, with the atoms relaxed from where r²SCAN+rVV10 left them after a search in PBEsol, and corrected for its size, with r²SCAN+rVV10's changes of energy in a larger supercell of 128 atoms at four k-points", "program": "Our DFT code, after the semilocal runs in VASP 6.6.1, with our own scripts for the search, the relaxations and the size correction", "known_error": "As it's run here, against 9 measured levels of interstitials (all in Si or Ge), this method was 0.23 eV off on average, or 20% of the gap (54% at worst), and mostly too high, where guessing mid-gap is 26% off. Any that it didn't find in the gap (2) count as at its edge. That missed our pass mark, since it lacked over a fifth of the levels. It gave no value for 1 more. For impurities of all sorts it missed our pass mark in Ge, since it lacked over a fifth of the levels and it often mistook the change from one guest to another: 30 levels were 23% of the gap off on average, and mostly too high. The tests of the method as it's run here weren't blind: the calculation, and our rules for which values count, were refined after results on those cases had been seen, though nothing was fitted to them."}, "values": {"host_band_gap_eV": 0.44, "stable_charges": null, "transition_levels": [{"charges": "+2/+1", "above_valence_band_eV": null, "below_conduction_band_eV": null}, {"charges": "+1/0", "above_valence_band_eV": null, "below_conduction_band_eV": null}]}}}, "agreement": "The functionals r²SCAN+rVV10 and HSE06 agree that this defect can turn positive (a donor level), but not on its charges: in r²SCAN+rVV10 it is stable at a charge of +3, +2, +1 and 0; in HSE06 at +2, +1 and 0. A level counts here however deep it is, and needn't dope the crystal. Further charges may be stable in each. The defect has no settled list of charges in DD-RSH-CAM. The one level that can be compared is (+2/+1): r²SCAN+rVV10 and HSE06 put it 61% and 75% of the way up their gaps, and differ by 14% of the gap. Levels that aren't settled in r²SCAN+rVV10, HSE06 and DD-RSH-CAM are left out of this comparison, and may differ more. These results aren't independent: the hybrids start from r²SCAN+rVV10's structures and spins, or from each other's, and try no other charge, and r²SCAN+rVV10 takes HSE06's band edges.", "formation_energy_from_the_elements_in_mid_gap": {"about": "The guest comes from its element at 0 K, and any atom that it replaces returns to its own, so no compound limits their chemical potentials. The Fermi level is in the middle of HSE06's gap, and each method has its own lowest charge there. The elements have r²SCAN's structures and magnetic orders in each method, but for weak moments and moves worth under 0.05 eV, and any change that r²SCAN found in a larger supercell is added in each. Unless it's noted otherwise, the r²SCAN and rev-vdW-DF2 values are VASP's, shifted by our DFT code's difference from it on single points in r²SCAN. The HSE06 value comes from the same code and supercells as its levels, with no dispersion forces. The rev-vdW-DF2 value comes from single points in VASP on r²SCAN's structures and spins, at each charge within 0.5 eV of the lowest in r²SCAN. HSE06's and rev-vdW-DF2's formation energies haven't been checked against measurements. The charge in mid-gap is +2 in r²SCAN+rVV10, +2 in HSE06, +3 in rev-vdW-DF2. HSE06's value rests on elemental Ti, and a hybrid is poorly suited to a metal with partly filled d bands.", "r²SCAN+rVV10": {"program": "VASP, shifted towards our DFT code", "charge": 2, "energy_eV": 0.93}, "HSE06": {"program": "our DFT code", "charge": 2, "energy_eV": 0.77, "by_charge_with_fermi_level_at_valence_band_top_eV": {"+2": 0.41, "+1": 0.68}}, "rev-vdW-DF2": {"program": "VASP, shifted towards our DFT code", "charge": 3, "energy_eV": 1.22}, "agreement": {"on_the_sign": "they agree", "spread_eV": 0.45, "spread_as_percent_of_the_mean_size": 46}}, "explaining_quantities": {"about": "These are for the first supercell, and the charges that came out stable, except those whose energy is only an estimate. Each functional relaxes from the last one's structure, and stops once it's predicted to gain under 8 meV more (16 in r²SCAN, after its first step), so distances may be a few hundredths of an Å off its own minimum, or still the last one's. One k-point can split bonds that should be equal, by as much as 6% for a soft centre in a narrow gap, and so a splitting of that size doesn't show a real distortion. A guest's move off its site may be false too. Orbitals are Kohn–Sham ones at the supercell's one k-point, which misses the band edges, and count from that functional's own valence-band top with no correction for the cell's charge, so they aren't transition levels. The nearest atoms needn't all be bonded.", "host_band_edges_on_r²SCAN+rVV10's_structure_with_the_mean_potentials_aligned": {"r²SCAN+rVV10": {"valence_band_top_eV": 0.0, "conduction_band_bottom_eV": 0.11}, "HSE06": {"valence_band_top_eV": -0.2, "conduction_band_bottom_eV": 0.16}}, "host_static_permittivity_in_HSE06_principal_values": [16.0, 16.0, 16.0], "r²SCAN+rVV10": {"moments_and_shares": "within VASP's atomic spheres", "by_charge": {"+3": {"nearest_atoms_Å": {"Sb": [2.8, 2.8, 2.8, 2.81], "In": [3.34, 3.38, 3.38, 3.39, 3.39, 3.44]}, "largest_move_of_a_host_atom_Å": 0.18, "the_cell's_moment_μB": 1, "moment_on_the_guest_μB": 1.01, "highest_filled_orbital": {"eV": -0.26, "percent_on_the_guest": 5}, "lowest_empty_orbital": {"eV": 0.33, "percent_on_the_guest": 65}}, "+2": {"nearest_atoms_Å": {"Sb": [2.82, 2.83, 2.87, 2.88], "In": [3.29, 3.34, 3.34, 3.34, 3.35, 3.41]}, "largest_move_of_a_host_atom_Å": 0.17, "the_cell's_moment_μB": 2, "moment_on_the_guest_μB": 1.47, "highest_filled_orbital": {"eV": 0.16, "percent_on_the_guest": 64}, "lowest_empty_orbital": {"eV": 0.89, "percent_on_the_guest": 70}}, "+1": {"nearest_atoms_Å": {"In": [2.94, 2.96, 2.99, 2.99], "Sb": [3.22, 3.23, 3.23, 3.23, 3.24, 3.28]}, "largest_move_of_a_host_atom_Å": 0.15, "the_cell's_moment_μB": 3, "moment_on_the_guest_μB": 1.92, "highest_filled_orbital": {"eV": 0.33, "percent_on_the_guest": 76}, "lowest_empty_orbital": {"eV": 1.11, "percent_on_the_guest": 7}}}}, "HSE06": {"moments_and_shares": "Hirshfeld's and Voronoi's, in our DFT code", "by_charge": {"+2": {"nearest_atoms_Å": {"Sb": [2.84, 2.84, 2.88, 2.88], "In": [3.3, 3.34, 3.34, 3.34, 3.35, 3.4]}, "largest_move_of_a_host_atom_Å": 0.16, "the_cell's_moment_μB": 2, "moment_on_the_guest_μB": 1.62, "highest_filled_orbital": {"eV": -0.19, "percent_on_the_guest": 34}, "lowest_empty_orbital": {"eV": 1.44, "percent_on_the_guest": 6}}, "+1": {"no_atom_moved_in_this_functional": true, "nearest_atoms_Å": {"In": [2.94, 2.96, 2.99, 2.99], "Sb": [3.22, 3.23, 3.23, 3.23, 3.24, 3.28]}, "largest_move_of_a_host_atom_Å": 0.15, "the_cell's_moment_μB": 3, "moment_on_the_guest_μB": 2.16, "highest_filled_orbital": {"eV": 0.18, "percent_on_the_guest": 56}, "lowest_empty_orbital": {"eV": 1.46, "percent_on_the_guest": 4}}}}, "DD-RSH-CAM": {"moments_and_shares": "Hirshfeld's and Voronoi's, in our DFT code", "by_charge": {"+2": {"is_settled": false, "nearest_atoms_Å": {"Sb": [2.86, 2.86, 2.89, 2.9], "In": [3.31, 3.34, 3.34, 3.34, 3.35, 3.4]}, "largest_move_of_a_host_atom_Å": 0.16, "the_cell's_moment_μB": 2, "moment_on_the_guest_μB": 1.68, "highest_filled_orbital": {"eV": -0.25, "percent_on_the_guest": 2}, "lowest_empty_orbital": {"eV": 1.44, "percent_on_the_guest": 6}}}}}, "structure": {"host": {"relaxed_in": "r²SCAN+rVV10", "relaxed_by": "our DFT code", "cell": {"a": 6.521}, "sites": [["In", "4a", 0, 0, 0], ["Sb", "4c", 0.25, 0.25, 0.25]], "starting_structure": "a measured one from the Crystallography Open Database"}, "defect_in_r²SCAN+rVV10": {"supercell_vectors_Å": [[9.781, 0.0, -9.781], [0.0, 9.781, -9.781], [9.781, 9.781, 0.0]], "the_16_nearest_atoms_from_the_guest_by_charge_Å": {"+3": [["Sb", -1.65, 1.57, 1.62], ["Sb", 1.62, 1.57, -1.65], ["Sb", 1.59, -1.67, 1.59], ["Sb", -1.6, -1.66, -1.6], ["In", 0.0, 3.34, 0.0], ["In", 0.0, -0.01, 3.38], ["In", 3.38, -0.01, -0.01], ["In", -3.39, -0.01, -0.01], ["In", 0.0, -0.01, -3.39], ["In", -0.01, -3.44, -0.01], ["Sb", -1.66, 4.85, -1.66], ["Sb", 1.66, 4.86, 1.66], ["Sb", 4.91, 1.62, 1.66], ["Sb", 1.67, 1.62, 4.91], ["Sb", -1.64, -1.68, 4.9], ["Sb", 4.89, -1.69, -1.65]], "+2": [["Sb", -1.61, -1.67, -1.62], ["Sb", 1.61, -1.67, 1.61], ["Sb", 1.68, 1.63, -1.68], ["Sb", -1.68, 1.62, 1.67], ["In", 0.0, 3.29, 0.0], ["In", -0.03, 0.0, 3.34], ["In", -3.34, -0.01, 0.02], ["In", 3.34, -0.01, -0.03], ["In", 0.03, 0.0, -3.35], ["In", 0.0, -3.41, 0.0], ["Sb", 1.64, 4.86, 1.64], ["Sb", -1.64, 4.86, -1.64], ["Sb", 4.89, 1.61, 1.65], ["Sb", 1.65, 1.61, 4.89], ["Sb", -4.9, 1.61, -1.65], ["Sb", -1.66, 1.61, -4.9]], "+1": [["In", 1.7, 1.7, 1.7], ["In", -1.71, 1.7, -1.72], ["In", 1.71, -1.75, -1.72], ["In", -1.71, -1.76, 1.71], ["Sb", 3.22, -0.02, -0.02], ["Sb", -3.23, -0.02, 0.01], ["Sb", 0.0, 3.23, -0.01], ["Sb", -0.02, -0.03, 3.23], ["Sb", 0.01, -0.02, -3.24], ["Sb", 0.0, -3.28, -0.01], ["In", 4.87, 1.61, -1.66], ["In", 4.86, -1.66, 1.62], ["In", -1.65, 4.87, 1.63], ["In", -1.66, 1.61, 4.87], ["In", -4.88, 1.61, 1.64], ["In", 1.64, 4.87, -1.65]]}}}, "notes": {"on all the methods": ["Charges from +4 to 0 were calculated, in a supercell of 54 atoms whose images lie 13.8 Å apart. There, at one mean-value k-point, away from Γ, VASP relaxed 64 defect structures with PBEsol, and then, with r²SCAN+rVV10, the best at each charge that the defect held. A relaxation stops, often at its first step in the second functional, once it is predicted to gain under 4 meV more in the first or 8 meV in the second (16 after its first step), and that gain is counted. One that runs out of steps may have up to 50 meV left. The size correction (after Kumagai and Oba) uses a static permittivity of 16.0, from our DFT code's perturbation theory with HSE06. That permittivity may not be converged. Of the structures in PBEsol, 36 began from random places, at charges of +3, +2 and +1. Where PBEsol left other forms near the best there, the lowest few were relaxed in r²SCAN+rVV10 too. Last, four in PBEsol began from the best structure of a nearby charge. That stage, with its finds carried to nearby charges, lowered the first supercell's own state by 0.43 eV at +1. Since the first supercell's size can decide between close structures, two more of them, at a charge of +2, were relaxed in r²SCAN+rVV10 in a larger one too. No clearly lower state came of that.", "Only its likeliest places and some random ones were calculated, so a lower one may have been missed.", "A guest that takes a host atom's site, and leaves that atom between the others, can count as this defect too, but the search often misses such forms. The values aren't compared with those of the two as separate defects, which may cost less.", "Only the nearest neighbours are listed, so longer bonds may be left out.", "Every value leaves out spin–orbit coupling.", "The host was relaxed with its symmetry kept. On a coarser k-mesh that both codes took, VASP's gap with the supercell's PAW files differs from our DFT code's in HSE06 by +0.021 eV (+5.8%), and in DD-RSH-CAM by +0.098 eV (+22.5%). The conduction-band bottom is set by our DFT code's gap, so depths below it from VASP's cells would change by as much against VASP's own.", "DD-RSH-CAM's share of exact exchange comes from the electronic permittivity in HSE06, since r²SCAN nearly closes the gap, and wasn't made self-consistent. Fitted to the screening in the random-phase approximation on r²SCAN's bands, its inverse range is 1.12 Å⁻¹.", "Spin–orbit coupling closes the host's gap in r²SCAN, or nearly does, and may invert its bands, so that gap's change may understate how far the edges move.", "The search can still miss a lower structure. In 91 settled defects of a random sample, twelve further random starting structures at each charge that they held lowered the least energy at some Fermi level by over 0.1 eV in 11, in r²SCAN's first supercell. The median of those falls was 0.4 eV (17% of the gap), and the largest 1.9 eV. Counting unstable charges too, 27 of 424 states fell by over 0.1 eV. This record's values include no such further random structures.", "At a charge of +1, the stage with random starts replaced the search's earlier state, for a gain of under 0.5 eV. That earlier state didn't go on to any larger supercell or hybrid, where it could be the lower. ", "To scale any error here, 0.1 eV is 28% of this crystal's gap in HSE06. The tests and other runs of ours that the methods' notes cite mostly used earlier builds of the programs."], "on r²SCAN+rVV10": ["Aligned by the mean electrostatic potential, HSE06's valence-band top lies 0.20 eV below r²SCAN+rVV10's, and its conduction-band bottom 0.05 eV above r²SCAN+rVV10's, whose gap is 0.11 eV with the supercell's settings. Spin–orbit coupling is left out, and may narrow that gap by up to a few tenths of an eV. Unless it is said below, a deep level stays put while those edges move, so its depth changes by that edge's shift.", "With r²SCAN+rVV10, VASP also relaxed the states that are stable or nearly so in a larger supercell, of 128 atoms whose images lie 18.4 Å apart, and corrected them likewise. That changed their energies by +0.13 eV at +3, +0.11 eV at +2 and 0.00 eV at +1. In that cell they and the perfect crystal were last relaxed with four k-points in place of one, which by itself changed their energies by up to 0.08 eV. The results include those changes, while the structures are the first cell's. Any other charge takes the change of the nearest one that was repeated. Counting from the valence-band top, the first cell alone gave (+3/+2) at 0.02 eV; (+2/+1) at 0.33 eV; (+1/0) not settled. A still larger cell might move (+2/+1) and the formation energy by up to as much again, either way.", "The level (+1/0) isn't given: a further electron may well be held like the one before it, but this method can't show how deeply. It isn't known whether the defect can turn negative.", "At a charge of +3, with one unpaired electron and 79% of the atoms' spin on one Ti, it has 4 Sb at 2.80 Å and 5 In at 3.34 to 3.39 Å. At a charge of +2, with two unpaired electrons and 86% of the atoms' spin on one Ti, it has 4 Sb at 2.82 to 2.88 Å and 6 In at 3.29 to 3.41 Å. At a charge of +1, with three unpaired electrons and 88% of the atoms' spin on one Ti, it has 4 In at 2.94 to 2.99 Å and 6 Sb at 3.22 to 3.28 Å.", "From its element at 0 K, whatever else that would form, it costs 0.82 eV less.", "Where Ti has a partly filled d or f shell, its levels are less sure, since r²SCAN misplaces such a shell. That near the valence-band top, and at so high a charge, (+3/+2) and (+2/+1) may not lie in the gap at all, given the error of the correction for the cell's size.", "These further numbers aren't settled. By r²SCAN+rVV10's own states, at +4, +3, +2, +1 and 0, (+1/0) lies 0.91 eV inside the conduction band. A carrier in a wide orbital is counted from its band edge there, and moves with it from r²SCAN to HSE06. The energy of so spread an electron depends on the cell. At its one k-point, the perfect crystal's lowest empty level lies 1.10 eV above the conduction-band bottom.", "These numbers aren't settled, and are only for information. With the Fermi level at the valence-band top, the formation energy came out at 1.97 eV or less at a charge of 0. A bound isn't a run's energy, but that of the next charge with a weakly bound carrier added.", "At a charge of +4, where it isn't stable, the last carriers may be the band's own, which only so small a cell holds near the defect. The size correction reaches 1.8 eV in the first supercell, so the energy at a charge of +4 is less sure. The level (+3/+2) lies inside r²SCAN's own valence band, and would leave the gap if it moved with that edge to HSE06's. The charge +2 is stable by only 0.11 eV, which is within this method's error, so it may not be stable at all.", "The chemical potentials rest on energies at 0 K in r²SCAN+rVV10, by our DFT code, of the elements, the host and any competing phases, each relaxed within its symmetry and searched for lower magnetic states in small cells. Those phases were picked from lists of known and predicted crystals by earlier calculations and learned potentials' estimates, so one may have been missed. Unmeasured cells that seem to be only the host with a little of the guest weren't counted."], "on HSE06": ["Our DFT code then relaxed the perfect cell and five of the defect's structures in HSE06, on the same lattice but without dispersion forces. The perfect cell's atoms hardly moved. The valence-band top is the perfect cell's highest level, moved by HSE06's step from its k-point to the true top, and the gap of 0.4 eV is HSE06's by our DFT code. Spin–orbit coupling is left out, and may narrow that gap by up to a few tenths of an eV.", "At each structure's end our DFT code searched for a lower electronic state, with the net spin free. The atoms were held in that search, so it can miss a state that is lower only once they have moved. For the states that count it found none more than 0.03 eV lower.", "With r²SCAN+rVV10, VASP also relaxed the states that are stable or nearly so in a larger supercell, of 128 atoms whose images lie 18.4 Å apart, and corrected them likewise. That changed their energies by +0.13 eV at +3, +0.11 eV at +2 and 0.00 eV at +1. In that cell they and the perfect crystal were last relaxed with four k-points in place of one, which by itself changed their energies by up to 0.08 eV. HSE06 wasn't run in that cell, and its energies at those charges are given the same changes. A still larger cell might move a level by up to as much again, either way. Any other charge takes the change of the nearest one that was repeated.", "As the Fermi level rises through the gap, the defect's charge goes from +2 to +1, then 0. (+2/+1) lies 0.27 eV above the valence-band top and 0.09 eV below the conduction-band bottom. (+1/0) isn't settled: at a charge of 0, a further electron may well be held like the one before it, but this method can't show by how much. It isn't known whether the defect can turn negative.", "Counting from the valence-band top, the study from r²SCAN+rVV10's energies, in the same gap, has (+3/+2) at 0.00 eV; (+2/+1) at 0.22 eV; (+1/0) not settled.", "At a charge of +2, with two unpaired electrons and 80% of the atoms' spin on one Ti, it has 4 Sb at 2.84 to 2.88 Å and 6 In at 3.30 to 3.40 Å. At a charge of +1, with three unpaired electrons and 71% of the atoms' spin on one Ti, it has 4 In at 2.94 to 2.99 Å and 6 Sb at 3.22 to 3.28 Å.", "The defect's own relaxation in HSE06 gained 0.01 eV at +4, 0.00 eV at +3, 0.01 eV at +2, 0.00 eV at +1 and 0.00 eV at 0.", "Where Ti has a partly filled d or f shell, its levels are less sure, since its starting structures and spins come from semilocal functionals, and a hybrid too can misplace such a shell. That near the valence-band top, and at so high a charge, (+2/+1) may not lie in the gap at all, given the error of the correction for the cell's size.", "These further numbers aren't settled. By HSE06's own states, at +4, +3, +2, +1 and 0, (+1/0) lies 0.94 eV inside the conduction band. The energy of so spread an electron depends on the cell. At its one k-point, the perfect crystal's lowest empty level lies 1.20 eV above the conduction-band bottom, and the electron gains up to 0.07 eV by exchange with itself."], "on DD-RSH-CAM": ["Our DFT code then relaxed the perfect cell and five of the defect's structures in DD-RSH-CAM, on the same lattice but without dispersion forces. The perfect cell's atoms hardly moved. The valence-band top is the perfect cell's highest level, moved by DD-RSH-CAM's step from its k-point to the true top, and the gap of 0.4 eV is DD-RSH-CAM's by our DFT code. Spin–orbit coupling is left out, and may narrow that gap by up to a few tenths of an eV. DD-RSH-CAM's share of exact exchange falls from 100% at short range to 7% at long range, which is the inverse of the crystal's electronic permittivity, and is half way between at 0.4 Å.", "At each structure's end our DFT code searched for a lower electronic state, with the net spin free. The atoms were held in that search, so it can miss a state that is lower only once they have moved. At a charge of +4 it found a state 0.16 eV lower, with a net moment of 2.0 μB, which isn't counted, since a carrier is in a band or a wide orbital there, which gains too much by exchange with itself in so small a cell.", "With r²SCAN+rVV10, VASP also relaxed the states that are stable or nearly so in a larger supercell, of 128 atoms whose images lie 18.4 Å apart, and corrected them likewise. That changed their energies by +0.13 eV at +3, +0.11 eV at +2 and 0.00 eV at +1. In that cell they and the perfect crystal were last relaxed with four k-points in place of one, which by itself changed their energies by up to 0.08 eV. DD-RSH-CAM wasn't run in that cell, and its energies at those charges are given the same changes. A still larger cell might move a level by up to as much again, either way. Any other charge takes the change of the nearest one that was repeated.", "As the Fermi level rises through the gap, the defect's charge seems to go from +2 to +1, then 0. (+2/+1) isn't settled: at a charge of +1, a further electron may well be held like the one before it, but this method can't show by how much. (+1/0) isn't settled: at a charge of +1, a further electron may well be held like the one before it, but this method can't show by how much. It isn't known whether the defect can turn negative.", "Counting from the valence-band top, the study from r²SCAN+rVV10's energies, in HSE06's gap of 0.4 eV, has (+3/+2) at 0.00 eV; (+2/+1) at 0.22 eV; (+1/0) not settled. That puts (+3/+2) 0.36 eV and (+2/+1) 0.14 eV below HSE06's conduction-band bottom.", "At a charge of +2, with two unpaired electrons and 83% of the atoms' spin on one Ti, it has 4 Sb at 2.86 to 2.90 Å and 6 In at 3.31 to 3.40 Å.", "The defect's own relaxation in DD-RSH-CAM gained 0.01 eV at +4, 0.01 eV at +3, 0.02 eV at +2, 0.00 eV at +1 and 0.01 eV at 0.", "Where Ti has a partly filled d or f shell, its levels are less sure, since its starting structures and spins come from semilocal functionals, and a hybrid too can misplace such a shell.", "These further numbers aren't settled. By DD-RSH-CAM's own states, at +4, +3, +2, +1 and 0, (+2/+1) lies 0.02 eV inside the conduction band, and (+1/0) lies 0.84 eV inside the conduction band. The energy of so spread an electron depends on the cell. At its one k-point, the perfect crystal's lowest empty level lies 1.13 eV above the conduction-band bottom, and the electron gains up to 0.11 eV by exchange with itself."]}, "run_times": ["HSE06 single point, with a search for lower states, in our DFT code (54 atoms): 862 s on 8 vCPUs (Intel Xeon).", "HSE06 relaxation, with a search for lower states, in our DFT code, 6 runs (54 to 55 atoms): 262 to 4,083 s each on 8 vCPUs (AMD EPYC, Intel Xeon).", "HSE06 band edges of the host in our DFT code (2 atoms): 27 s on 16 vCPUs (Intel Xeon).", "DD-RSH-CAM single point, with a search for lower states, in our DFT code (54 atoms): 407 s on 8 vCPUs (Intel Xeon).", "DD-RSH-CAM relaxation, with a search for lower states, in our DFT code, 6 runs (54 to 55 atoms): 444 to 7,020 s each on 8 vCPUs (AMD EPYC, Intel Xeon).", "DD-RSH-CAM band edges of the host in our DFT code (2 atoms): 105 s on 16 vCPUs (Intel Xeon).", "HSE06 single point of a reference in our DFT code (2 atoms): 21 s on 8 vCPUs (AMD EPYC).", "r²SCAN+rVV10 single point, with a search for lower states, in our DFT code, 4 runs (54 to 55 atoms): 46 to 474 s each on 8 vCPUs (AMD EPYC, Intel Xeon).", "r²SCAN+rVV10 single point of a reference in our DFT code (2 atoms): 5 s on 8 vCPUs (AMD EPYC)."]}